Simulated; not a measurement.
{"formula": "ZrTiGa2", "space_group": "Pmmm", "property": "electric field gradients and quadrupole couplings", "method": {"name": "r²SCAN", "program": "dft", "known_error": "In our tests on 74 crystals, none a known magnet or with a U, 83 quadrupole couplings lay typically 10% from the measured ones, but small ones can be far off, and in four salts with nearly degenerate d orbitals Fe's Mössbauer splittings were mostly 1.6 to 3 times too large."}, "notes": ["The gradients are for atoms at rest. Vzz is the tensor's principal value of largest size. A coupling is the size of eQVzz/h, for the isotope's tabulated quadrupole moment Q (Stone, IAEA, INDC(NDS)-0833, 2021).", "The gradients are those of the magnetic state, whose order, uneven filling of the orbitals or slight distortion can give a site a gradient or an asymmetry that the structure's symmetry forbids. Where it makes a site's atoms differ, the largest is given. An NQR line leaves out the hyperfine field of that order, which would split it."], "caution": "Some of these results are doubtful; see the notes after them.", "values": {"sites": {"Zr": {"Vzz_1e21_V_per_m2": -2.68, "asymmetry": 0.99, "isotope": "91Zr", "quadrupole_coupling_size_MHz": 11.4, "highest_NQR_line_MHz": 3.02}, "Ti": {"Vzz_1e21_V_per_m2": 2.03, "asymmetry": 0.16, "isotope": "49Ti", "quadrupole_coupling_size_MHz": 12.1, "highest_NQR_line_MHz": 2.59}, "Ga": {"Vzz_1e21_V_per_m2": -8.45, "asymmetry": 0.14, "Vzz_axis": "along b", "isotope": "69Ga", "quadrupole_coupling_size_MHz": 34.9, "highest_NQR_line_MHz": 17.5}}}, "structure": {"cell": {"a": 2.919, "b": 3.969, "c": 5.915}, "sites": [["Zr", "1a", 0, 0, 0], ["Ti", "1c", 0, 0, 0.5], ["Ga", "2t", 0.5, 0.5, 0.2717]], "relaxed_in": "r²SCAN", "starting_structure": "a calculated one from the Alexandria database"}, "ground_state": {"method": "r²SCAN", "program": "dft", "energy_above_hull_meV_per_atom": 92, "magnetic_order": "antiferromagnetic"}, "notes_on_the_results": {"notes": ["By Löwdin's projections, Ga's p orbital along the axis of Vzz holds 0.97 electrons, and the two across it 0.75 each on average. These counts move charge from anions to cations, so they compare only between sites with like neighbours, and to about 0.03 electron. In our tests such counts followed large changes of a gradient, but not always those of about 10%.", "At Zr and Ti, a coarser mesh of k-points may change the gradient by up to a quarter, or by 0.04 × 10²¹ V/m² where it is small.", "Where the asymmetry is near 1, Vzz's sign and axis say little.", "The remaining notes are on the crystal's structure and ground state.", "Only some starts reach its moments, and DFT often gives such a metal moments that the real one lacks, so this one's may not be real."]}, "run_times": {"this_property": ["r²SCAN single point with electric field gradients, 2 runs (8 atoms, spin-polarised): 73 s (1,344 k-points) and 96 s (2,800 k-points) on 16 vCPUs (Intel Xeon).", "r²SCAN single point (8 atoms, 1,536 k-points, spin-polarised): 93 s on 16 vCPUs (Intel Xeon).", "Together these used 70 vCPU-minutes."]}}